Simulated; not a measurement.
{"formula": "Li7SbO6", "space_group": "P1", "property": "spin–orbit splittings at the band edges", "method": {"name": "r²SCAN with spin–orbit coupling", "program": "dft", "known_error": "In our tests on 11 semiconductors with no atom heavier than tellurium, r²SCAN's split-off energies were typically 5% under the measured ones (in Carrier and Wei, arXiv:cond-mat/0403409), while its gaps are usually too narrow, and its spin splittings have had only one test against measurement (Sakano et al., arXiv:1205.3005)."}, "notes": ["The bands, and so the gap, were made self-consistent with spin–orbit coupling, with no atom moved.", "Coordinates of k are in the reciprocal axes of the conventional cell.", "The remaining notes are on the crystal's structure and ground state.", "The gap in r²SCAN is typically 20 to 30% too narrow, by our tests."], "structure": {"cell": {"a": 5.329, "b": 5.403, "c": 5.808, "alpha": 63.45, "beta": 64.32, "gamma": 60.93}, "sites": [["Li", "1a", 0, 0, 0], ["Li", "1a", 0.0194, 0.7528, 0.7516], ["Li", "1a", 0.1381, 0.4896, 0.44], ["Li", "1a", 0.3229, 0.3537, 1.0021], ["Li", "1a", 0.436, 0.0938, 0.7354], ["Li", "1a", 0.6253, 0.593, 0.0066], ["Li", "1a", 0.8728, 0.203, 0.373], ["Sb", "1a", 0.5274, 0.8403, 0.3881], ["O", "1a", 0.1539, 0.0702, 0.6148], ["O", "1a", 0.3074, 0.9528, 0.1261], ["O", "1a", 0.4126, 0.4863, 0.6127], ["O", "1a", 0.612, 0.2158, 0.1754], ["O", "1a", 0.7551, 0.7659, 0.6224], ["O", "1a", 0.9058, 0.6189, 0.1498]], "relaxed_in": "r²SCAN", "starting_structure": "a calculated one from the Alexandria database"}, "values": {"r²SCAN_gap_without_the_coupling_eV": 4.53, "r²SCAN_gap_with_the_coupling_eV": 4.54, "valence_top_at": "near k = (0.08, −0.17, 0)", "conduction_bottom_at": "Γ", "valence_spin_splitting_meV": 2, "conduction_spin_splitting_meV": 0, "conduction_spin_splitting_coefficient_α_eV_Å": "under 0.05"}, "ground_state": {"method": "r²SCAN", "program": "dft", "energy_above_hull_meV_per_atom": 6, "magnetic_order": "none"}, "notes_on_the_results": {"notes": ["Without the coupling, neither edge is a threefold level that lies clear of the other bands, so no split-off energy is given.", "Spins at the valence edge: the band's two branches lie 1.9 meV apart. The edge is a valley away from the k-points at which time reversal makes them meet, so it has no linear coefficient.", "Spins at the conduction edge: the band's two branches lie within 1 meV of each other. Near Γ they have no splitting that is linear in k, or one with a coefficient under 0.05 eV Å. The fit gives about 0.009, which is too small to be resolved here."]}, "run_times": {"this_property": ["r²SCAN+SOC single point with band energies (14 atoms, 100 k-points, with a search for the band edges over many further k-points): 34 s on 16 vCPUs (Intel Xeon)."]}}